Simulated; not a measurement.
{"formula": "BaSrNi4Ge2", "space_group": "P-6m2", "property": "surface energy and work function", "of": {"face": "(1 0 -1 1)", "terminations": ["half a plane of Ni, with Ni at 0.51 Å and Sr at 0.92 Å beneath it as cut", "half a plane of Ni, with Ge at 0.51 Å beneath it as cut"]}, "method": {"name": "r²SCAN on a slab", "program": "dft", "known_error": "In our r²SCAN tests, work functions were 0.2 eV too low on average and up to 0.7 (37 faces of 16 crystals), and five elements' mean surface energies within 21% of measurement; compounds' are untested."}, "notes": ["The slab has no spin, so any moment that Ni would take up at the face is left out.", "The surface stress is rough: in our test on one face of a metal, it went from 0.8 to 1.9 N/m with the mesh and the thickness.", "The cut leaves half of one plane on each side, and a face that ends in a whole plane can have very different values.", "The cut breaks 11.8 Ni–Ge (2.40 Å), 7.5 Sr–Ni (2.95 to 3.30 Å), 6.4 Ba–Ge (3.67 Å), 5.3 Ba–Ni (3.41 Å), 5.3 Ni–Ni (2.46 Å) and 4.3 Sr–Ge (3.53 Å) bonds per nm², for the two new faces together.", "The slab's two sides differ, so its energy and stress are their means, and any pair of numbers is in the order of the terminations.", "The slab is bare and stoichiometric. A learned potential (PET-OMat) chose its cut and starting positions, from which r²SCAN relaxed it, with its middle held. A reconstruction may have been missed, and no other thickness was tried."], "caution": "Some of these results are doubtful; see the notes after them.", "structure": {"cell": {"a": 4.112, "c": 10.798}, "sites": [["Ba", "1a", 0, 0, 0], ["Sr", "1d", "1/3", "2/3", 0.5], ["Ni", "2g", 0, 0, 0.2881], ["Ni", "2h", "1/3", "2/3", 0.2267], ["Ge", "2i", "2/3", "1/3", 0.2587]], "relaxed_in": "r²SCAN", "starting_structure": "a calculated one from the Open Quantum Materials Database", "slab": {"atoms": 64, "thickness_A": 13.5, "surface_cell": {"a": 8.22, "b": 11.55, "gamma": 79.8}}}, "values": {"mean_surface_energy_J_per_m2": 1.22, "work_function_eV": [3.16, 3.98], "mean_tensile_surface_stress_averaged_over_directions_N_per_m": 0.6, "outer_atoms_move_out_from_slab_middle_A": [{"Ni": -0.26}, {"Ni": -0.18}]}, "ground_state": {"method": "r²SCAN", "program": "dft", "energy_above_hull_meV_per_atom": 21, "magnetic_order": "none"}, "notes_on_the_results": {"notes": ["Those differ slightly, which adds to the error of any difference between the runs, and can by itself fail a check.", "Another cut of this face gives 1.24 J/m², as the mean of its two sides."]}, "run_times": {"this_property": ["The learned potential PET-OMat, first guess at the structure, which DFT may not use (8 atoms): 10 s on 4 vCPUs (AMD EPYC).", "The learned potential PET-OMat, screening and relaxations of candidate slabs, 3 runs (at most 112 atoms): from 57 s (1 face) to 3.8 min (13 faces) on 16 vCPUs (AMD EPYC), summing to 5.7 min.", "r²SCAN relaxation in a fixed cell, 6 runs (cell with vacuum): from 37 s (16 atoms, 54 k-points, 5 steps) to 9.2 min (64 atoms, 20 k-points, 6 steps) on 16 vCPUs (Intel Xeon), summing to 22 min.", "r²SCAN single point (16 atoms, 112 k-points, cell with vacuum): 1.8 min on 16 vCPUs (Intel Xeon).", "r²SCAN single point, 9 runs: from 51 s (24 atoms, 84 k-points, cell with vacuum) to 8.8 min (64 atoms, 35 k-points, cell with vacuum) on 16 vCPUs (Intel Xeon), summing to 27 min.", "r²SCAN single point, 2 runs (8 atoms): 3.3 min (1,596 k-points) and 4.9 min (1,400 k-points) on 4 vCPUs (Intel Xeon).", "Together these used 16 vCPU-hours.", "These runs were for 6 cuts of its faces together."]}}